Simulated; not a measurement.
{"formula": "ScMg2", "space_group": "I4_1/amd", "property": "orbital make-up of the electronic states", "method": {"name": "r²SCAN, with Löwdin's projections of the states", "program": "our DFT code", "known_error": "In our tests on 61 crystals, our DFT code and VASP agreed within 0.05 eV on a centre and 1 point on a share nine times in ten, but another choice of orbitals often changes a share by 10 to 60% of itself, and typically moves a centre by 0.1 eV, or by 0.3 for an early metal's d and 0.7 for a metal's p."}, "notes": ["Our DFT code projects the states on free atoms' orbitals, made orthogonal by Löwdin's method, and our own script averages over energy, so counts and shares are approximate.", "A shell's centre is the mean energy of the middle 80% of its filled states, over all its element's atoms, and its marks are the means around their 10% and 90% points. Its count includes its share of the bonds, so a formally empty shell has one too.", "Energies are from the Fermi level, and states are counted down to −17 eV. A shell may have gaps between its marks, so its centre is a mean and needn't be a level. Weight in a distant band can pull a mark far out, and the centre too.", "Densities of states are of both spins, and are converged to about 5%, except beside narrow peaks and in dips. Those at the Fermi level are averaged over about 0.1 eV, so beside a steep edge they take in its tail.", "The rest of the states lies in shells that aren't named, such as most elements' outer s, or in no orbital, as between the atoms. Most metals' empty p shells aren't projected on, so their neighbours' counts and shares take in part of that weight.", "The d shell of Sc is wide enough to take in part of the neighbours' states, so its weight in the filled states and at the Fermi level can be too high."], "caution": "The crystal's structure or ground state is in some doubt; see the notes after the results.", "values": {"filled_shells": {"Sc 3d": {"electrons_per_atom": 2.2, "centre_eV": -0.91, "lower_mark_eV": -2.6, "upper_mark_eV": -0.1}}, "states_at_the_fermi_level_per_eV_per_atom": 0.77, "mean_states_per_eV_per_atom_in_ranges_from_the_fermi_level": {"−1.5 to 0 eV": 0.69, "−0.3 to 0 eV": 0.74, "0 to 0.3 eV": 0.83, "0 to 1.5 eV": 0.74}, "shares_at_the_fermi_level_percent": {"Sc 3d": 70, "the rest": 30}, "states_at_the_fermi_level_per_eV_per_atom_of_its_element": {"Sc 3d": 1.61}}, "structure": {"origin_choice": 2, "cell": {"a": 4.515, "c": 27.33}, "sites": [["Sc", "8e", 0, 0.25, 0.2922], ["Mg", "8e", 0, 0.25, 0.1263], ["Mg", "8e", 0, 0.25, 0.7916]], "relaxed_in": "r²SCAN", "starting_structure": "a calculated one from the Alexandria database"}, "ground_state": {"method": "r²SCAN", "program": "our DFT code", "energy_above_hull_meV_per_atom": 20, "magnetic_order": "antiferromagnetic"}, "notes_on_the_results": {"notes": ["Within 1.5 eV of the Fermi level the density of states, per eV and atom and averaged over about 0.1 eV, is highest (0.87) at −0.60 eV. Within 1.5 eV of the Fermi level it is lowest (0.49) at −1.40 eV.", "The remaining notes are on the crystal's structure and ground state.", "Another structure of this formula, one built by analogy in space group I4/mmm, lies 14 meV per atom below the crystal.", "DFT often gives a metal weak moments that the real one lacks, so this one's may not be real.", "In its magnetic order, a distortion strains the crystal by up to 0.4% and shifts atoms by up to 0.02 Å, which is averaged out in the structure that is given."]}, "run_times": {"this_property": ["Our DFT code, r²SCAN single point with density of states (24 atoms, 108 k-points, 605-point k-mesh for the density of states, spin-polarised): 4.3 min on 16 vCPUs (Intel Xeon)."]}}